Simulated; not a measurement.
{"material": "amorphous SiO₂/largely crystalline HfO₂ with an oxide layer of 75% Li and 25% V", "family": "dipole layers between amorphous silica and largely crystalline hafnia", "design": {"dopant": "V", "codopant": "Li", "share": 75}, "added_cations_1e14_per_cm2": {"Li": 5.44, "V": 1.81}, "method": "Learned potentials made this structure. NEP89 quenched the two films, and PET-MAD relaxed them, and then, with every mass set to 25 u, melted the middle of the stack at 5000 K, held it at 3200 K for 4.5 ps, cooled it to 1400 K in 9 ps and then to 100 K, and relaxed it. r²SCAN at 500 eV (PAW, Γ point, dipole correction) then relaxed it for up to 12 steps, towards 0.12 eV/Å. Atoms tagged 0 stayed where the potentials put them, and those tagged 2 moved as one body. The undoped stacks' and crystalline oxides' values were calculated beforehand in the DFT code, with the same PAW files. A threshold shift is the vacuum step of a blank, which is the same stack with a layer of HfO₂, less this stack's.", "check_against_measurements": "This method missed its check: for six elements, differences between mean shifts were 0.32 V off, where 0.25 was allowed and predicting no change gives 0.44. That supports a large change's direction, and not its size. The other quantities are unchecked. No measured shift was compared for Li. No measured shift was compared for V.", "limits": "There is no silicon channel, gate metal or fixed charge, and the layer was put at the interface by hand. The potentials have no explicit long-range electrostatics. PET-MAD's energies favour large dipoles more than r²SCAN's do, so it probably exaggerates differences between layers. The slab's free faces can set its gap. The melt's height is fixed by an assumed volume for each oxide, which the added thickness mostly repeats.", "note": "This is one small glass. Its step scatters from glass to glass by 0.6 to 1.2 V, depending on the layer, so only the mean of many is a prediction. A state's shares are as the DFT code divides it among the atoms, and another division would give other shares.", "zero_of_the_shifts": "The blank only adds HfO₂ to HfO₂, which should shift nothing, yet its vacuum step lies 0.26 ± 0.05 V from that of the stack with no layer, for an unknown cause. So the zero of these shifts is unsure by about that much, and those from the blank were mostly more negative than the measured ones.", "threshold_shift_of_all_cells_V": {"mean": -0.813, "standard_error": 0.087, "cells": 126, "mean_from_the_stack_with_no_layer": -0.547}, "r2SCAN": {"vacuum_step_hafnia_less_silica_eV": -1.207, "slab_gap_eV": 1.717, "highest_filled_state_shares": {"O": 0.94, "Si": 0.03, "Hf": 0.01, "Li": 0.02, "V": 0.0}, "lowest_empty_state_shares": {"O": 0.22, "Si": 0.0, "Hf": 0.02, "Li": 0.0, "V": 0.75}, "threshold_shift_V": -0.438, "largest_force_left_eV_per_angstrom": 0.055, "dopants": {"Li": {"effective_coordination_number": 2.64, "oxygen_bond_angstrom": 1.925, "share_of_its_oxygens_on_Si": 0.46, "share_of_its_oxygens_on_Hf": 0.77}, "V": {"effective_coordination_number": 3.73, "oxygen_bond_angstrom": 1.749, "share_of_its_oxygens_on_Si": 0.11, "share_of_its_oxygens_on_Hf": 0.67}}, "Si_O_Si_bridges": 42, "oxygens_on_one_Si": 12, "O_O_bonds": 0}, "structure_from_the_learned_potentials": {"cell_angstrom": [10.5, 10.5, 28.0], "elements": "O O O O O O Si Si Si O O O Si O Si Si Si Si O O O O O Si O O O Si O O Si O O O Si O O O Si O O Si O O O O O Si Si O Si O O O O O Si O O Si O Si O Si Si Si O O Si O O O O Hf Hf O Hf Hf O O Hf O O O Hf O O O O O O O Hf O Hf O O O O O Hf Hf O O O Hf Hf Hf O Hf O Hf O O O Hf O Hf O O O O O Hf O O O O O Hf O O Hf O Hf O O O Hf O O Hf Hf O O Li V O Li Li Li O O V Li O Li O O O", "tags": "1100110000001101000110000111010110110110110000010000101110000101010101111222211212222121212221212122212221121111211212122121111222121111111122121111111111111111", "positions_angstrom": [[7.383, 8.639, 17.224], [2.736, 7.156, 13.243], [2.245, 6.961, 5.871], [9.739, 0.756, 5.084], [1.5, 0.018, 12.017], [7.343, 10.064, 9.756], [4.377, 3.445, 6.652], [8.325, 4.834, 6.432], [2.793, 5.748, 6.799], [3.972, 4.904, 6.02], [1.731, 2.239, 8.722], [9.006, 8.667, 5.412], [5.132, 10.406, 11.987], [4.355, 9.055, 12.477], [6.05, 4.673, 8.66], [7.915, 0.19, 11.147], [5.438, 9.182, 6.488], [8.047, 7.608, 6.209], [8.058, 1.578, 6.855], [2.393, 2.46, 11.24], [3.604, 7.163, 10.732], [2.16, 9.079, 7.621], [0.265, 2.458, 6.661], [9.608, 6.411, 8.443], [4.755, 3.789, 8.212], [6.989, 3.814, 9.647], [1.082, 0.384, 16.267], [0.374, 9.619, 11.322], [3.973, 8.956, 5.813], [0.232, 5.499, 12.273], [6.451, 1.424, 6.732], [7.982, 1.786, 10.986], [4.202, 3.676, 13.828], [10.213, 9.863, 7.291], [9.914, 4.93, 11.051], [0.316, 3.878, 10.203], [1.187, 9.284, 5.214], [5.38, 5.856, 9.518], [5.25, 2.581, 13.287], [9.506, 5.06, 7.545], [9.397, 6.071, 9.992], [0.094, 9.759, 15.503], [5.422, 9.258, 8.131], [1.712, 4.614, 7.271], [3.032, 2.526, 6.538], [6.487, 8.022, 6.082], [5.645, 2.652, 6.02], [3.738, 6.0, 9.596], [9.346, 2.083, 5.995], [3.34, 6.514, 8.111], [2.411, 8.58, 6.085], [6.914, 4.845, 7.279], [6.738, 10.308, 12.247], [8.411, 7.38, 7.818], [0.669, 9.626, 9.701], [9.345, 10.15, 11.544], [1.859, 3.349, 10.076], [0.404, 7.352, 8.214], [8.251, 6.157, 5.495], [1.647, 2.975, 7.293], [6.047, 0.08, 5.929], [4.013, 7.457, 12.267], [5.942, 1.275, 8.265], [7.402, 3.28, 11.105], [10.173, 9.781, 5.67], [5.887, 10.414, 9.135], [8.738, 3.546, 5.511], [4.834, 0.079, 10.383], [0.667, 8.96, 8.235], [6.13, 3.248, 12.101], [0.426, 8.11, 11.828], [4.524, 1.182, 12.768], [1.577, 5.308, 14.589], [1.989, 4.246, 21.384], [8.986, 4.24, 21.39], [0.238, 0.105, 21.092], [0.243, 6.83, 22.485], [3.582, 3.248, 18.762], [4.232, 6.223, 15.956], [7.241, 5.355, 21.105], [7.492, 10.318, 18.337], [7.241, 0.106, 21.099], [5.492, 5.686, 22.916], [0.222, 2.826, 20.901], [3.739, 1.577, 22.485], [5.351, 4.128, 19.3], [1.988, 0.437, 22.902], [5.058, 6.448, 12.988], [5.486, 2.874, 22.869], [8.987, 9.146, 19.296], [1.998, 8.13, 22.848], [3.757, 8.079, 20.896], [0.234, 1.578, 22.484], [9.277, 10.406, 14.976], [3.748, 6.832, 22.484], [6.897, 6.775, 15.516], [8.993, 8.127, 22.862], [3.651, 0.961, 15.932], [1.994, 5.69, 22.908], [1.981, 2.876, 22.851], [5.493, 9.491, 21.38], [7.132, 4.772, 18.566], [8.989, 0.432, 22.91], [3.742, 0.106, 21.09], [5.498, 8.128, 22.86], [5.522, 2.295, 16.453], [3.61, 5.509, 14.317], [5.492, 4.241, 21.393], [2.096, 1.656, 18.265], [3.88, 10.244, 18.503], [1.758, 4.123, 19.24], [0.033, 5.257, 18.214], [5.484, 0.431, 22.908], [1.038, 8.879, 14.528], [8.725, 6.288, 18.171], [7.237, 1.578, 22.492], [3.607, 3.351, 16.787], [8.988, 9.491, 21.383], [2.013, 9.589, 19.207], [8.996, 5.684, 22.914], [3.747, 2.827, 20.903], [9.159, 3.983, 19.206], [3.745, 5.354, 21.1], [0.364, 8.582, 18.739], [5.686, 9.751, 19.252], [4.25, 8.988, 17.106], [8.557, 4.25, 11.661], [8.98, 2.875, 22.868], [7.235, 2.824, 20.907], [1.991, 9.496, 21.376], [9.147, 1.103, 18.548], [0.239, 5.352, 21.099], [5.528, 7.453, 16.846], [0.326, 3.385, 17.139], [0.087, 2.286, 18.854], [4.724, 1.58, 18.343], [10.174, 5.611, 16.259], [6.729, 3.785, 16.977], [0.552, 7.063, 13.464], [6.118, 6.475, 18.411], [0.237, 8.077, 20.899], [7.245, 6.832, 22.491], [8.704, 7.242, 16.181], [7.247, 8.076, 20.902], [10.216, 8.694, 16.785], [2.435, 0.762, 10.442], [2.236, 1.724, 16.33], [1.63, 2.652, 14.993], [7.591, 7.597, 19.11], [7.789, 0.892, 15.052], [2.355, 9.515, 13.375], [9.265, 7.224, 14.298], [6.847, 0.871, 16.815], [0.431, 4.119, 15.353], [1.752, 1.774, 12.756], [9.756, 3.722, 14.396], [6.918, 6.504, 13.676], [6.171, 2.122, 14.539], [1.103, 6.836, 18.525], [2.818, 4.707, 9.936]]}, "structure_after_r2SCAN": {"cell_angstrom": [10.5, 10.5, 28.0], "elements": "O O O O O O Si Si Si O O O Si O Si Si Si Si O O O O O Si O O O Si O O Si O O O Si O O O Si O O Si O O O O O Si Si O Si O O O O O Si O O Si O Si O Si Si Si O O Si O O O O Hf Hf O Hf Hf O O Hf O O O Hf O O O O O O O Hf O Hf O O O O O Hf Hf O O O Hf Hf Hf O Hf O Hf O O O Hf O Hf O O O O O Hf O O O O O Hf O O Hf O Hf O O O Hf O O Hf Hf O O Li V O Li Li Li O O V Li O Li O O O", "tags": "1100110000001101000110000111010110110110110000010000101110000101010101111222211212222121212221212122212221121111211212122121111222121111111122121111111111111111", "positions_angstrom": [[7.392, 8.305, 17.274], [2.744, 7.072, 13.244], [2.245, 6.961, 5.871], [9.739, 0.756, 5.084], [1.512, -0.068, 12.049], [7.359, 10.046, 9.73], [4.377, 3.445, 6.652], [8.325, 4.834, 6.432], [2.793, 5.748, 6.799], [3.972, 4.904, 6.02], [1.731, 2.239, 8.722], [9.006, 8.667, 5.412], [5.142, 10.338, 11.976], [4.394, 8.98, 12.486], [6.05, 4.673, 8.66], [7.93, 0.165, 11.123], [5.438, 9.182, 6.488], [8.047, 7.608, 6.209], [8.058, 1.578, 6.855], [2.318, 2.444, 11.258], [3.597, 7.126, 10.745], [2.16, 9.079, 7.621], [0.265, 2.458, 6.661], [9.608, 6.411, 8.443], [4.755, 3.789, 8.212], [6.953, 3.798, 9.669], [1.053, 0.183, 16.298], [0.37, 9.555, 11.344], [3.973, 8.956, 5.813], [0.292, 5.413, 12.214], [6.451, 1.424, 6.732], [8.02, 1.756, 10.942], [4.25, 3.558, 13.849], [10.213, 9.863, 7.291], [9.918, 4.893, 11.009], [0.297, 3.867, 10.113], [1.187, 9.284, 5.214], [5.378, 5.859, 9.507], [5.291, 2.455, 13.316], [9.506, 5.06, 7.545], [9.393, 6.067, 9.99], [0.094, 9.507, 15.592], [5.422, 9.258, 8.131], [1.712, 4.614, 7.271], [3.032, 2.526, 6.538], [6.487, 8.022, 6.082], [5.645, 2.652, 6.02], [3.735, 5.983, 9.592], [9.346, 2.083, 5.995], [3.34, 6.514, 8.111], [2.411, 8.58, 6.085], [6.914, 4.845, 7.279], [6.753, 10.28, 12.222], [8.411, 7.38, 7.818], [0.674, 9.591, 9.719], [9.348, 10.112, 11.543], [1.843, 3.337, 10.069], [0.404, 7.352, 8.214], [8.251, 6.157, 5.495], [1.647, 2.975, 7.293], [6.047, 0.08, 5.929], [4.026, 7.386, 12.28], [5.942, 1.275, 8.265], [7.416, 3.238, 11.103], [10.173, 9.781, 5.67], [5.899, 10.408, 9.127], [8.738, 3.546, 5.511], [4.85, 0.034, 10.378], [0.667, 8.96, 8.235], [6.196, 3.144, 12.16], [0.376, 8.051, 11.87], [4.513, 1.112, 12.741], [1.6, 5.113, 14.565], [1.988, 3.774, 21.427], [8.985, 3.767, 21.433], [0.236, -0.368, 21.136], [0.242, 6.357, 22.529], [3.583, 2.849, 18.819], [4.218, 5.993, 15.95], [7.24, 4.882, 21.149], [7.501, 9.969, 18.39], [7.24, -0.367, 21.142], [5.491, 5.213, 22.96], [0.221, 2.354, 20.945], [3.738, 1.104, 22.528], [5.368, 3.708, 19.347], [1.986, -0.036, 22.946], [5.072, 6.365, 12.984], [5.485, 2.402, 22.913], [8.966, 8.739, 19.339], [1.997, 7.657, 22.892], [3.756, 7.606, 20.94], [0.233, 1.105, 22.528], [9.233, 10.079, 15.086], [3.746, 6.359, 22.528], [6.917, 6.493, 15.544], [8.992, 7.654, 22.906], [3.626, 0.705, 15.797], [1.992, 5.217, 22.952], [1.98, 2.404, 22.895], [5.492, 9.019, 21.424], [7.12, 4.422, 18.613], [8.988, -0.041, 22.953], [3.741, -0.367, 21.134], [5.496, 7.655, 22.903], [5.539, 1.949, 16.486], [3.623, 5.382, 14.272], [5.491, 3.768, 21.436], [2.14, 1.266, 18.304], [3.874, 9.872, 18.601], [1.742, 3.697, 19.288], [0.026, 4.87, 18.246], [5.483, -0.041, 22.951], [1.054, 8.681, 14.586], [8.718, 5.915, 18.191], [7.236, 1.105, 22.535], [3.618, 3.002, 16.853], [8.987, 9.018, 21.426], [2.005, 9.173, 19.256], [8.995, 5.212, 22.957], [3.746, 2.354, 20.947], [9.167, 3.581, 19.235], [3.744, 4.881, 21.144], [0.357, 8.187, 18.795], [5.693, 9.349, 19.304], [4.257, 8.707, 17.143], [8.571, 4.219, 11.639], [8.979, 2.402, 22.911], [7.234, 2.352, 20.95], [1.99, 9.023, 21.42], [9.195, 0.704, 18.582], [0.238, 4.88, 21.143], [5.545, 7.156, 16.882], [0.383, 3.053, 17.128], [0.131, 1.907, 18.842], [4.723, 1.184, 18.351], [10.194, 5.29, 16.29], [6.734, 3.434, 17.023], [0.568, 6.934, 13.456], [6.094, 6.11, 18.42], [0.236, 7.604, 20.943], [7.244, 6.359, 22.535], [8.726, 6.932, 16.219], [7.246, 7.603, 20.945], [10.258, 8.391, 16.84], [2.376, 0.742, 10.477], [2.271, 1.48, 16.319], [1.684, 2.437, 14.979], [7.591, 7.234, 19.128], [7.769, 0.578, 15.089], [2.334, 9.419, 13.443], [9.298, 6.958, 14.343], [6.855, 0.53, 16.854], [0.489, 3.892, 15.332], [1.776, 1.707, 12.804], [9.838, 3.503, 14.34], [6.99, 6.359, 13.686], [6.164, 1.903, 14.565], [1.091, 6.443, 18.559], [2.826, 4.683, 9.943]]}, "run_times": ["melt and quench of 2 cells with the learned potential PET-MAD, 64 runs (160 atoms): 2,052 to 5,844 s each on 4 vCPUs (AMD EPYC, Intel Xeon).", "r²SCAN relaxation, 127 runs (160 atoms): 99 to 671 s each on 16 vCPUs (AMD EPYC, Intel Xeon).", "HSE06 single point, 4 runs (160 atoms): 463 to 882 s each on 16 vCPUs (AMD EPYC, Intel Xeon)."]}